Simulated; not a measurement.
{"formula": "Cs2Zn3O4", "space_group": "Ibam", "property": "lattice thermal conductivity", "of": {"temperature_K": 300}, "method": {"name": "the phonons' Boltzmann equation with three-phonon, four-phonon and isotope scattering, and wave-like tunnelling between branches, on forces from r²SCAN", "program": "The DFT code, phono3py 4.13 and FourPhonon 1.3, with our own scripts for the force constants", "known_error": "In our test of r²SCAN near 300 K on 44 crystals that are bonded in three dimensions, it lay typically 13% above single crystals' measured values and 50% above polycrystals', and one in ten was off by a factor of 2."}, "notes": ["The crystal is taken as perfectly ordered, and any mixing of its elements on one kind of site, as in a solid solution, would usually lower the conductivity, and greatly if their masses differ widely.", "The conductivity is a mean over directions, for the perfect lattice as it is at 0 K, whether or not that survives to this temperature.", "The force constants were fitted to the forces in 78 randomly displaced supercells, with Born charges found by perturbation theory with r²SCAN.", "The strongest bonds set the cubic forces' share, which says little of a loosely held atom.", "The carriers' medians are weighted by the heat that each mode carries, and that of the free path needn't be the product of the other two. These medians follow whichever modes still carry the heat, so more scattering can raise them.", "The carriers' speed along a direction is only its part that way, and the figures that name no direction are of the mean.", "Branches are counted from the lowest at each wavevector.", "The phonons' mesh has 450 wavevectors, and a listed mode's share of the heat is that of all its equivalent wavevectors together. The modes nearest Γ also stand for the longer waves that the mesh misses, so their shares, and those of the lowest frequencies, depend on the mesh.", "Tunnelling between branches is in the conductivity, and is left out of the shares of the heat and of the medians.", "An element's sites are numbered in the order in which the structure lists them.", "Wavevectors q are in the reciprocal axes of the conventional cell.", "The remaining notes are on the crystal's structure and ground state.", "The gap in r²SCAN is typically 20 to 30% too narrow, by our tests."], "values": {"conductivity_W_per_m_K": 2.6, "conductivity_by_axis_W_per_m_K": {"a": 3.7, "b": 2.7, "c": 1.2}, "isotopically_pure_conductivity_W_per_m_K": 2.6, "conductivity_in_100_nm_grains_W_per_m_K": 2.2, "conductivity_by_axis_within_one_100_nm_grain_W_per_m_K": {"a": 3.4, "b": 2.4, "c": 0.94}, "frequency_below_which_heat_is_carried_in_100_nm_grains_cm-1": {"50%": 64, "90%": 208}, "percent_of_heat_by_the_lowest_three_branches_in_100_nm_grains": 42, "lattice_thermal_diffusivity_mm2_per_s": 1.2, "isochoric_heat_capacity_MJ_per_m3_K": 2.1, "heat_carriers": {"median_free_path_nm": 6.9, "median_speed_km_per_s": 2.0, "median_lifetime_ps": 3.4, "percent_of_heat_capacity_that_carries_half_the_heat": 4.0}, "heat_carriers_along_the_best_direction": {"median_speed_km_per_s": 1.6, "median_lifetime_ps": 2.8, "percent_of_heat_capacity_that_carries_half_the_heat": 3.5}, "heat_carriers_along_the_worst_direction": {"median_speed_km_per_s": 1.7, "median_lifetime_ps": 9.3, "percent_of_heat_capacity_that_carries_half_the_heat": 0.26}, "frequency_below_which_heat_is_carried_cm-1": {"50%": 53, "90%": 195}, "percent_of_heat_by_frequency_cm-1": {"0 to 50": 49, "50 to 100": 23, "100 to 150": 12, "150 to 200": 6, "200 to 250": 4, "250 to 300": 0, "over 300": 5}, "percent_of_heat_by_branch": {"1": 13, "2": 20, "3": 15, "4": 1, "5": 1, "6": 3, "7 to 54": 46}, "modes_that_carry_the_most_heat": [{"branch": 3, "at": "q = (0, 0, 1/5)", "equivalent_wavevectors": 2, "frequency_cm-1": 22, "speed_km_per_s": 3.9, "lifetime_ps": 40, "percent_of_heat": 2.5}, {"branch": 3, "at": "q = (0, 1/5, 0)", "equivalent_wavevectors": 2, "frequency_cm-1": 26, "speed_km_per_s": 3.6, "lifetime_ps": 28, "percent_of_heat": 2.0}, {"branch": 3, "at": "q = (1/9, 0, 0)", "equivalent_wavevectors": 2, "frequency_cm-1": 30, "speed_km_per_s": 3.8, "lifetime_ps": 22, "percent_of_heat": 1.8}, {"branch": 1, "at": "q = (1/9, 0, 1/5)", "equivalent_wavevectors": 4, "frequency_cm-1": 21, "speed_km_per_s": 2.6, "lifetime_ps": 29, "percent_of_heat": 1.8}, {"branch": 2, "at": "q = (1/9, 1/5, 1/5)", "equivalent_wavevectors": 8, "frequency_cm-1": 24, "speed_km_per_s": 2.5, "lifetime_ps": 13, "percent_of_heat": 1.2}, {"branch": 2, "at": "q = (0, 1/5, 1/5)", "equivalent_wavevectors": 4, "frequency_cm-1": 21, "speed_km_per_s": 2.6, "lifetime_ps": 18, "percent_of_heat": 1.1}, {"branch": 3, "at": "q = (1/9, 0, 1/5)", "equivalent_wavevectors": 4, "frequency_cm-1": 32, "speed_km_per_s": 3.3, "lifetime_ps": 9.8, "percent_of_heat": 0.9}, {"branch": 2, "at": "q = (1/9, 1/5, 2/5)", "equivalent_wavevectors": 8, "frequency_cm-1": 36, "speed_km_per_s": 2.2, "lifetime_ps": 14, "percent_of_heat": 0.9}], "heat_capacity_weighted_anharmonic_linewidth_percent_of_frequency": 3.2, "cubic_forces_at_classical_thermal_displacements_percent_of_harmonic": 24, "four_phonon_percent_of_heat_carrying_phonons_scattering": 12, "tunnelling_percent_of_conductivity": 14}, "structure": {"cell": {"a": 5.231, "b": 9.681, "c": 12.172}, "sites": [["Cs", "8j", 0.2495, 0.3778, 0], ["Zn", "4a", 0, 0, 0.25], ["Zn", "8g", 0, 0.2913, 0.25], ["O", "16k", 0.2094, 0.1389, 0.1681]], "relaxed_in": "r²SCAN", "starting_structure": "a calculated one from the Open Quantum Materials Database"}, "ground_state": {"method": "r²SCAN", "program": "dft", "energy_above_hull_meV_per_atom": 0, "magnetic_order": "none"}, "notes_on_the_results": {"notes": ["The conductivity would be 15% higher without four-phonon scattering, and 2% lower in the relaxation-time approximation.", "Our own correction for the longest sound waves, which phono3py's mesh samples poorly, gives 7% of the conductivity.", "The grains' walls are taken to scatter every phonon. The conductivity in grains includes 0.37 W/(m K) of tunnelling, which was calculated again with the walls' scattering added to the modes' widths. The values by axis within one grain include tunnelling.", "Tunnelling isn't calculated again for the mean values without four-phonon scattering and with one isotope of each element, but is held at 0.36 W/(m K).", "By the fitted force constants, the lowest optical mode at Γ is 45 cm⁻¹, moving the atoms mostly along a, with 50% of its kinetic energy on Cs, 39% on Zn (24% on Zn2 and 15% on Zn1) and 12% on O; and the lowest mode of the waves that double the cell, at q = (1/2, 0, 1/2), is 19 cm⁻¹, with 99% of its kinetic energy on Cs. Under 40 cm⁻¹ the fit can be off by tens of cm⁻¹, and can hide a weak instability. A mode can be low because its atoms are heavy, so these shares needn't show which atom is held most loosely.", "A separate calculation of its harmonic spectrum, by frozen waves, found no imaginary mode at its own wavevectors."]}, "run_times": {"this_property": ["Drawing of randomly displaced supercells: 3 s on 4 vCPUs (Intel Xeon).", "r²SCAN single point, 80 runs: from 5 s (72 atoms, 4 k-points) to 45 s (90 atoms, 6 k-points) on 16 vCPUs, summing to 22 min.", "r²SCAN single point, 2 runs (54 atoms, 3 k-points): 17 s each on 4 vCPUs (Intel Xeon).", "r²SCAN DFPT permittivity and Born charges with their ground state (18 atoms, 45 k-points, further k-points of its own for the field's response): 26 s on 16 vCPUs (Intel Xeon).", "phono3py and FourPhonon, phonon Boltzmann transport with three-phonon scattering and randomly sampled four-phonon processes, after a fit of force constants to given forces (18 atoms, 450 three-phonon q-points): 4.2 min on 16 vCPUs (AMD EPYC).", "Together these used 7.2 vCPU-hours."]}}